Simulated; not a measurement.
{"series": "Crystals of M(C13H22N)2 (C13H22N is Cc1c(C)c(CCN(C)C)[c-](C)c1C)", "what_changes": "the metal M, or the crystal's form", "about": "These values are gathered from the members' own records, and the series may have further members that aren't given here. A pair of members is compared in the methods that have both. The methods disagree on it if two put it in opposite orders, each by more than any stated margin, and it's otherwise too close to tell if one is within that margin. Signs are counted likewise. A percentage is null where the mean size is within the margin. Agreement between methods doesn't show that they're right.", "quantities": [{"quantity": "the static energy of sublimation, in kJ/mol", "methods_and_checks": ["Plane-wave PAW DFT in VASP 6.6.1, at 520 eV, without spin–orbit coupling. rev-vdW-DF2 relaxed the crystal, with its cell and in its starting symmetry unless a mode at Γ proved clearly unstable, and the free molecule. r²SCAN-D4, r²SCAN+rVV10 and, in all but the dearest crystals, PBE0-D4 are single points on those structures. The compound is taken to stay this crystal and to evaporate whole: melting, other crystal forms, the loss of a ligand and decomposition weren't calculated, so a value doesn't show that it can be sublimed. In a check against measurements, rev-vdW-DF2 met our marks for enthalpies and temperatures, but missed our mark for changes between like compounds. They're mostly halides, carbonyls, cyclopentadienyls and β-diketonates, with no amide or alkoxide. Some vibrations, single points and gases' shapes were redone after its first scores. On 69 measured crystals the enthalpy's mean error was 13% in rev-vdW-DF2, 13% in r²SCAN-D4, 19% in r²SCAN+rVV10 and 11% in PBE0-D4, with biases of +8%, +3%, +17% and +3%. Part of that is the measurements', as two of one compound differ by 13% on average, in the 39 that have several. In rev-vdW-DF2 the change between 92 like pairs was off by 14 kJ/mol (81% of its mean size), with the right sign in 40 of the 53 changes of 10 kJ/mol or more. On 29, the kelvins at which a measured pressure is reached were off by 8%, 12%, 8% and 12%, in that order of methods, and the pressures by a mean 1.0, 1.6, 1.0 and 1.7 powers of ten. For the 16 metal-organics, hypothetical packings included, log10 of the calculated pressure over the measured one averaged +1.2, +1.9, +0.1 and +2.4, and 9 M(acac)3's entropies of sublimation were 12 to 20% too high, which r²SCAN+rVV10's high enthalpies offset. Hypothetical packings were off by 24% in 25 enthalpies and 15% in 6 temperatures, in rev-vdW-DF2. The worst temperature, ZrBr4's, was off by -44%."], "members": [{"member": "Ca(C13H22N)2 in R-3c, hypothetical, packed as its analogue in COD 7014041", "rev-vdW-DF2": 157.5, "r²SCAN-D4": 136.4, "r²SCAN+rVV10": 164.4, "PBE0-D4": 118.2}, {"member": "Sr(C13H22N)2 in R-3c, hypothetical, packed as its analogue in COD 7014041", "rev-vdW-DF2": 159.6, "r²SCAN-D4": 141.1, "r²SCAN+rVV10": 166.4, "PBE0-D4": 129.5}, {"member": "Ba(C13H22N)2 in R-3c, COD 7014041", "rev-vdW-DF2": 161.6, "r²SCAN-D4": 145.9, "r²SCAN+rVV10": 170.1, "PBE0-D4": 134.4}], "agreement": {"margin": 2.0, "all methods": {"on_each_member's_sign": {"agree": 3, "disagree": 0}, "on_each_pair's_order": {"agree": 1, "disagree": 0, "too_close_to_tell": 2}}, "r²SCAN-D4 against rev-vdW-DF2": {"on_each_member's_sign": {"agree": 3, "disagree": 0}, "on_each_pair's_order": {"agree": 2, "disagree": 0, "too_close_to_tell": 1}, "mean_difference": -18.4, "mean_absolute_difference_as_percent_of_the_mean_size": 11.6, "mean_absolute_difference_in_changes_between_members_as_percent_of_their_mean_size": 131.7}, "r²SCAN+rVV10 against rev-vdW-DF2": {"on_each_member's_sign": {"agree": 3, "disagree": 0}, "on_each_pair's_order": {"agree": 1, "disagree": 0, "too_close_to_tell": 2}, "mean_difference": 7.4, "mean_absolute_difference_as_percent_of_the_mean_size": 4.6, "mean_absolute_difference_in_changes_between_members_as_percent_of_their_mean_size": 41.5}, "PBE0-D4 against rev-vdW-DF2": {"on_each_member's_sign": {"agree": 3, "disagree": 0}, "on_each_pair's_order": {"agree": 2, "disagree": 0, "too_close_to_tell": 1}, "mean_difference": -32.2, "mean_absolute_difference_as_percent_of_the_mean_size": 20.2, "mean_absolute_difference_in_changes_between_members_as_percent_of_their_mean_size": 295.1}}}]}